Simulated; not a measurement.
{"formula": "Nb", "space_group": "Im-3m", "property": "dilute substitutional solute", "of": {"solute": "Al"}, "method": {"name": "r²SCAN supercell, relaxed in a fixed cell and corrected for its strain", "program": "dft", "known_error": "In pure non-magnetic metals, plain r²SCAN missed 22 measured heats of solution by 0.13 eV on average and up to 0.5, 32 changes of volume by 0.6 Å³ and up to 3.8, with transition metals' the worst, and 18 bindings with a vacancy by 0.07 eV and up to 0.2, and all three heats at saturation were 0.3 to 0.7 eV too high."}, "notes": ["One atom of Al took the place of one of Nb in a supercell of 54 atoms that repeats every 9.9 Å, and the atoms were relaxed in the fixed cell.", "No site between the atoms was calculated. Each relaxation kept its starting symmetry, so a lower form with less would have been missed. Zero-point motion and the entropy of vibrations are left out."], "structure": {"cell": {"a": 3.302}, "sites": [["Nb", "2a", 0, 0, 0]], "relaxed_in": "r²SCAN", "starting_structure": "a measured one from the Crystallography Open Database"}, "values": {"replaces": "Nb", "heat_of_solution_from_its_element_eV": -0.75, "heat_of_solution_at_saturation_eV": 0.29, "change_of_volume_Å3_per_solute_atom": -2.4, "strongest_binding_with_a_neighbouring_vacancy_eV": 0.35}, "ground_state": {"method": "r²SCAN", "program": "dft", "energy_above_hull_meV_per_atom": 0, "magnetic_order": "none"}, "notes_on_the_results": {"notes": ["Its heat of solution is −0.75 eV, counted from fcc Al (space group Fm-3m), so dissolving it gives off heat. At saturation the heat is 0.29 eV, with a chemical potential, counted from the element at 0 K, of −1.05 eV for Al, in equilibrium with solid Nb₂Al from the Materials Project. The higher that is, the less dissolves.", "Relaxing moves the nearest atoms: 14 Nb by 0.01 Å inwards on average. By the cell's stress and the host's bulk modulus, each atom of Al would shrink the crystal by 2.4 Å³, or 13% of a mean atom's volume. No moment was put on the solute.", "Its binding energy with a vacancy of Nb at 3.30 Å is 0.35 eV, so they attract. There the Al moves 0.14 Å away from the empty site. With other neighbours it is 0.30 eV for Nb at 2.86 Å. Each is counted from the solute and the vacancy in cells of their own, with every cell corrected for its strain."]}, "run_times": {"this_property": ["Choice of a supercell: 4 s on 16 vCPUs (AMD EPYC).", "r²SCAN single point, 3 runs (1 atom, 6,912 k-points): 3 to 5 s each on 4 vCPUs (AMD EPYC), summing to 12 s.", "r²SCAN single point, 8 runs: from 23 s (53 atoms, 3×3×3 k-mesh, spin-polarised) to 92 s (53 atoms, 128 k-points) on 16 vCPUs (AMD EPYC), summing to 6.6 min.", "r²SCAN relaxation in a fixed cell, 8 runs (3×3×3 k-mesh): from 17 s (54 atoms, 4 steps) to 71 s (53 atoms, 8 steps) on 16 vCPUs (AMD EPYC), summing to 4.8 min.", "Together these used 3.1 vCPU-hours.", "Its runs, timed or not, include those on the perfect crystal, but not any shared ones behind its elements' energies and its competing phases."]}}